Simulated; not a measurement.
{"formula": "Fr2LaAgBr6", "space_group": "Fm-3m", "property": "band gap", "method": {"name": "HSE06, without phonons or spin–orbit coupling, but for the values that name the coupling", "program": "dft"}, "notes": ["The change that spin–orbit coupling makes to the gap is from HSE06 made self-consistent with it.", "The remaining notes are on the crystal's structure and ground state.", "Nearly all the compounds of Fr from which the hull is built are copies of like elements' compounds, so a missing competing phase is likelier than usual."], "values": {"band_gap_eV": 4.54, "gap_type": "indirect", "valence_top_at": "L", "conduction_bottom_at": "Γ", "least_direct_gap_eV": 4.97, "least_direct_gap_at": "L", "band_gap_with_spin_orbit_eV": 4.45, "least_direct_gap_with_spin_orbit_eV": 4.87}, "structure": {"cell": {"a": 11.434}, "sites": [["Fr", "8c", 0.25, 0.25, 0.25], ["Ag", "4a", 0, 0, 0], ["La", "4b", 0.5, 0.5, 0.5], ["Br", "24e", 0.246, 0, 0]], "relaxed_in": "r²SCAN+rVV10", "starting_structure": "a guess, made by putting other elements into another crystal's structure, with its cell estimated from like compounds, by learned potentials and a fit to DFT's volumes"}, "ground_state": {"method": "r²SCAN+rVV10", "program": "dft", "energy_above_hull_meV_per_atom": 11, "band_gap_eV": 3.74, "band_gap_with_spin_orbit_eV": 3.62, "magnetic_order": "none"}, "notes_on_the_results": {"on_the_method": {"known_error": "In our tests on ten ionic halides to which it gave 4 to 6 eV, HSE06 was 1.1 to 2.6 eV narrower than the measured band gap."}}, "run_times": {"this_property": ["HSE06 single point with band energies (10 atoms, 16 k-points, bands at 3 k-points): 17 s on 16 vCPUs (Intel Xeon).", "HSE06 single point (10 atoms, 2×2×2 k-mesh): 6 s on 16 vCPUs (Intel Xeon).", "HSE06+SOC single point (10 atoms, 2×2×2 k-mesh): 69 s on 32 vCPUs (Intel Xeon).", "Together these used 43 vCPU-minutes."]}}